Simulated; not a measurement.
{"formula": "InGeSe", "space_group": "R-3m", "property": "quasiparticle band gap", "method": {"name": "G₀W₀ from r²SCAN, without phonons or spin–orbit coupling, but for the values that name the coupling", "program": "dft", "known_error": "In our tests on 16 semiconductors with heavy atoms, none an oxide, G₀W₀ from r²SCAN missed the measured band gap by 0.2 eV on average without spin–orbit coupling, and by 0.13 with it."}, "notes": ["For the gap with spin–orbit coupling, each band edge is moved as the coupling moves it in r²SCAN.", "The DFT code gives the quasiparticle levels, and our own scripts extrapolate them in plane waves and k-points and interpolate them onto a denser mesh of k-points.", "Coordinates of k are in the reciprocal axes of the conventional cell."], "values": {"band_gap_eV": 0.79, "gap_type": "direct", "valence_top_at": "zone-boundary point k = (0, 0, 1.5)", "conduction_bottom_at": "zone-boundary point k = (0, 0, 1.5)", "least_direct_gap_eV": 0.79, "numerical_error_eV": 0.08, "quasiparticle_weight_at_valence_top": 0.75, "quasiparticle_weight_at_conduction_bottom": 0.77, "gap_between_the_same_states_in_r²SCAN_eV": 0.43, "gap_between_the_same_states_with_bare_exchange_eV": 4.9, "band_gap_with_spin_orbit_eV": 0.78, "least_direct_gap_with_spin_orbit_eV": 0.78}, "structure": {"cell": {"a": 4.016, "c": 35.146}, "sites": [["In", "6c", 0, 0, 0.2529], ["Ge", "6c", 0, 0, 0.1784], ["Se", "6c", 0, 0, 0.3779]], "relaxed_in": "r²SCAN+rVV10", "starting_structure": "a calculated one from the Alexandria database"}, "ground_state": {"method": "r²SCAN+rVV10", "program": "dft", "energy_above_hull_meV_per_atom": 6, "band_gap_eV": 0.4, "magnetic_order": "none"}, "notes_on_the_results": {"notes": ["G₀W₀ starts from r²SCAN without rVV10, whose gap on this structure is 0.43 eV.", "On 200 k-points, with the screening and the empty bands cut off at 100 eV, G₀W₀'s gap is an unconverged 0.89 eV. Extrapolating the mesh, from 100 and 200 points, changes that by −0.06 eV. Extrapolating the basis, by runs with harder PAW files and cutoffs of up to 260 eV on a coarser mesh, and by a remainder that is fitted to higher cutoffs in small cells, changes it by −0.03 eV. The numerical error is about ±0.08 eV, mostly from the k-mesh.", "Spin–orbit coupling changes r²SCAN's gap by under 0.02 eV."]}, "run_times": {"this_property": ["G₀W₀@r²SCAN quasiparticle energies with their ground state, 5 runs (6 atoms): from 5 s (4 k-points, 415 bands, 100 eV screening cutoff) to 33 s (4 k-points, 1,609 bands, 260 eV screening cutoff) on 4 vCPUs (AMD EPYC), summing to 75 s.", "G₀W₀@r²SCAN quasiparticle energies with their ground state (6 atoms, 100 k-points, 415 bands, 100 eV screening cutoff): 10 s on 16 vCPUs (AMD EPYC).", "G₀W₀@r²SCAN quasiparticle energies with their ground state (6 atoms, 200 k-points, 415 bands, 100 eV screening cutoff): 30 s on 60 vCPUs (AMD EPYC).", "r²SCAN+rVV10 single point with band energies, 2 runs (6 atoms, 169 k-points): 5 s (bands at 16 k-points) and 6 s (bands at 8 k-points) on 4 vCPUs.", "r²SCAN single point, 2 runs (6 atoms): 4 s (100 k-points) and 13 s (338 k-points) on 4 vCPUs.", "r²SCAN single point with band energies, 2 runs (6 atoms, 169 k-points): 7 s (bands at 3 k-points) and 8 s (bands at 88 k-points) on 4 vCPUs (Intel Xeon).", "r²SCAN+SOC single point with band energies (6 atoms, 98 k-points, with a search for the band edges over many further k-points): 19 s on 4 vCPUs (Intel Xeon 6975P-C).", "Together these used 42 vCPU-minutes."]}}